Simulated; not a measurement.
{"formula": "La8YIn2", "space_group": "Immm", "property": "magnetic moments under pressure", "method": {"name": "r²SCAN, from cells of slightly less and more volume with the shape and atoms relaxed, at 0 K", "program": "dft", "known_error": "In our tests of r²SCAN on three strongly magnetic metals, the net moment's fall with pressure was within 12% of the measured one in two of them, but three times too small in YFe₂, and in 29 crystals whose d ln m/d ln V was 1 or more, another meta-GGA found no magnetic order in half, and typically differed by a factor of two in the rest."}, "caution": "The crystal's structure or ground state is in some doubt; see the notes after the results.", "structure": {"cell": {"a": 5.314, "b": 9.106, "c": 16.004}, "sites": [["La", "4g", 0, 0.3309, 0], ["La", "4i", 0, 0, 0.1493], ["La", "8l", 0, 0.216, 0.3423], ["Y", "2b", 0, 0.5, 0.5], ["In", "4j", 0.5, 0, 0.3029]], "relaxed_in": "r²SCAN", "starting_structure": "a calculated one from the Alexandria database"}, "values": {"log_moment_slope_with_log_volume": 7.46, "hydrostatic_bulk_modulus_GPa": 31.3}, "ground_state": {"method": "r²SCAN", "program": "dft", "energy_above_hull_meV_per_atom": 86, "magnetic_order": "antiferromagnetic", "kind_of_order_is_decided_in_this_method": false}, "notes_on_the_results": {"notes": ["With 2% less and more volume (steps of 0.02 in ln V), and the shape and atoms relaxed, in the same magnetic order, the pressure changes by +0.63 and −0.62 GPa, which is a bulk modulus of 31.3 GPa. Each 1% of volume changes a by 0.33%, b by −0.03% and c by 0.70%.", "The integral of the spin density's size, which is 0.24 μB per atom, changes by −15.71% when squeezed and by +14.13% when stretched, so d ln m/d ln V is 7.46.", "The remaining notes are on the crystal's structure and ground state.", "Started from a learned potential's guess instead, DFT relaxes the crystal into another form, with space group Immm and 34.04 Å³ per atom, which is 17 meV per atom lower, and which the energy above the hull doesn't count.", "The magnetic order is undecided, since the lowest states are too close to rank with confidence. DFT often gives a metal weak moments that the real one lacks, so this one's may not be real."]}, "run_times": {"this_property": ["r²SCAN relaxation in a fixed cell, 8 runs (22 atoms, 112 k-points, spin-polarised): from 77 s (1 step) to 12 min (5 steps) on 16 vCPUs (Intel Xeon), summing to 34 min."]}}